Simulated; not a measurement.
{"formula": "CdZn3S4", "space_group": "P-43m", "property": "pair of antisites", "of": {"defect": "Cd and Zn on each other's sites", "charge": 0}, "method": {"name": "r²SCAN supercell, relaxed in a fixed cell", "program": "dft", "known_error": "It wasn't checked against measurement; in our tests larger cells changed it by up to 0.52 eV, and may change it by more where the two atoms aren't neighbours or leave their sites."}, "notes": ["Two nearby atoms of unlike elements, from among Cd and Zn, were exchanged in a supercell of 64 atoms that repeats every 11.0 Å, and all atoms were relaxed in the fixed cell.", "Only the neutral defect was calculated, though in a crystal with a gap a charged one may cost less.", "The remaining notes are on the crystal's structure and ground state.", "The gap in r²SCAN is typically 20 to 30% too narrow, by our tests."], "values": {"energy_to_exchange_two_nearby_atoms_eV": -0.08}, "structure": {"cell": {"a": 5.511}, "sites": [["Cd", "1a", 0, 0, 0], ["Zn", "3c", 0, 0.5, 0.5], ["S", "4e", 0.2625, 0.2625, 0.2625]], "relaxed_in": "r²SCAN", "starting_structure": "a calculated one from the Materials Project"}, "ground_state": {"method": "r²SCAN", "program": "dft", "energy_above_hull_meV_per_atom": 18, "magnetic_order": "none"}, "notes_on_the_results": {"notes": ["The pair is Cd–Zn (3.90 Å), whose exchange takes −0.08 eV. Since that is below zero, the crystal is lower with some atoms exchanged than in this order.", "The mean distance to the atoms that were nearest to each site goes from 2.51 to 2.34 Å with Zn on Cd's site (4 S) and from 2.35 to 2.52 Å with Cd on Zn's site (4 S).", "The crystal's gap in r²SCAN is 2.29 eV, and the swap leaves no level deep in it, and no free electrons or holes.", "A learned potential (PET-OMat) gave DFT its first guess, and found no other low minimum by pushing the atoms around this pair, leaving aside any in which it goes back."]}, "run_times": {"this_property": ["The learned potential PET-OMat, relaxations of a supercell with an antisite pair (64 atoms, 1 defect position): 24 s on 16 vCPUs (AMD EPYC).", "r²SCAN relaxation in a fixed cell, 2 runs (64 atoms, 4 k-points): 9 s (3 steps) and 9 s (4 steps) on 16 vCPUs (AMD EPYC).", "r²SCAN single point, 3 runs (64 atoms): from 22 s (4 k-points, spin-polarised) to 29 s (3×3×3 k-mesh) on 16 vCPUs, summing to 75 s.", "r²SCAN single point, 2 runs (8 atoms): 3 s (32 k-points) and 7 s (6×6×6 k-mesh) on 4 vCPUs (Intel Xeon 6975P-C).", "Together these used 32 vCPU-minutes.", "Its runs, timed or not, include those on the perfect crystal."]}}